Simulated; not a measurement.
{"formula": "Ca2RuAuN", "space_group": "P4/mmm", "property": "electric field gradients and quadrupole couplings", "method": {"name": "r²SCAN", "program": "dft", "known_error": "These runs use's own PAW data, which differ from the ground state's."}, "notes": ["The gradients are for atoms at rest. Vzz is the tensor's principal value of largest size. A coupling is the size of eQVzz/h, for the isotope's tabulated quadrupole moment Q (Stone, IAEA, INDC(NDS)-0833, 2021).", "Spin–orbit coupling is left out, which can move the gradients at and beside Au. In our tests it moved some heavy elements' by next to nothing, and Bi's in Bi₂Se₃ by over half."], "caution": "Some of these results are doubtful; see the notes after them.", "values": {"sites": {"Ca": {"Vzz_1e21_V_per_m2": -3.83, "asymmetry": 0.69, "isotope": "43Ca", "quadrupole_coupling_size_MHz": 3.78, "highest_NQR_line_MHz": 0.769}, "Ru": {"Vzz_1e21_V_per_m2": -23.3, "asymmetry": 0.0, "isotope": "101Ru", "quadrupole_coupling_size_MHz": 259, "highest_NQR_line_MHz": 77.6}, "Au": {"Vzz_1e21_V_per_m2": 12.1, "asymmetry": 0.0, "Vzz_axis": "along c", "isotope": "197Au", "quadrupole_coupling_size_MHz": 160, "highest_NQR_line_MHz": 80.2}, "N": {"Vzz_1e21_V_per_m2": -5.5, "asymmetry": 0.0, "isotope": "14N", "quadrupole_coupling_size_MHz": 2.72, "highest_NQR_line_MHz": 2.04}}}, "structure": {"cell": {"a": 5.016, "c": 3.756}, "sites": [["Ca", "2e", 0, 0.5, 0.5], ["Ru", "1a", 0, 0, 0], ["Au", "1c", 0.5, 0.5, 0], ["N", "1b", 0, 0, 0.5]], "relaxed_in": "r²SCAN", "starting_structure": "a calculated one from the Alexandria database"}, "ground_state": {"method": "r²SCAN", "program": "dft", "energy_above_hull_meV_per_atom": 56, "magnetic_order": "none"}, "notes_on_the_results": {"notes": ["By Löwdin's projections in the DFT code, Au's d orbitals hold 9.73 electrons, and dxy + dx²−y² − (dxz + dyz)/2 − dz² is +0.02, with z along the axis of Vzz. These counts move charge from anions to cations, so they compare only between sites with like neighbours, and to about 0.03 electron. A positive imbalance makes Vzz more positive, but uneven p orbitals, which aren't counted, often outweigh it.", "The gradient at Au is less sure than the known error says. Those of linear gold(I) were 11 to 38% too small, and those of square-planar gold(III) up to 1.9 mm/s off, most of all where the measured one is near zero.", "At Ca, Ru and N, a coarser mesh of k-points may change the gradient by up to a quarter, or by 0.04 × 10²¹ V/m² where it is small."]}, "run_times": {"this_property": ["r²SCAN single point with electric field gradients (5 atoms, 4,312 k-points): 66 s on 4 vCPUs (Intel Xeon).", "r²SCAN single point with electric field gradients on a coarser k-mesh as a check (5 atoms, 1,944 k-points): 11 s on 4 vCPUs (Intel Xeon).", "r²SCAN single point (5 atoms, 882 k-points): 13 s on 4 vCPUs (AMD EPYC).", "Together these used 6.0 vCPU-minutes."]}}